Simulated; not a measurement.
{"material": "monolayer HfS₂ on Ag(111)", "family": "contacts to monolayer semiconductors", "design": {"channel": "HfS2", "contact": "Ag", "face": null}, "system": "monolayer HfS₂ on Ag(111)", "channel": "HfS₂", "contact": "Ag", "contact_structure": "fcc", "contact_face": "(111)", "method": "One unstrained sheet on a slab of the contact, relaxed in r²SCAN+rVV10 by our DFT code, with 0.1 eV of Gaussian smearing, from a structure that the learned potential PET-MAD had chosen and relaxed. The free sheet's HSE06 band edges, with spin–orbit shifts from r²SCAN in VASP, are placed by the electrostatic potential at the sheet's innermost atoms. The values are the cells' weighted mean.", "check_against_measurements": {"summary": "Against published spectra of 18 monolayers on clean conductors (such as those of Bruix et al.), hole barriers were 0.20 eV off (root mean square, and 0.64 at worst), and the change from one channel to another 0.13 eV off, while three monolayer transistors' electron barriers (Xing et al. and Liu et al.) were 0.16 to 0.63 eV under the calculated ones. The change from one contact to another is much less sure: in those spectra it was 0.23 eV off, no better than predicting no change (0.20), and in devices, mostly of thicker flakes that were calculated as one sheet, it was 0.34 eV off against 0.42, a gain that rests on one laboratory's series, with only 5 of 14 large calculated changes measured at half their size or more. One more measured contact gave no result, as its relaxation didn't settle. A later comparison, with one spectrum each of MoSSe, WSSe, PtTe₂, phosphorene, arsenene and PbI₂ (such as that of Sakano et al.), was worse: their hole barriers were 0.38 eV off (0.73 for phosphorene), and a change of channel 0.41 eV, against 0.73 for predicting none. Beyond those, only the dichalcogenides of Mo and W, PtSe₂, InSe and GaSe were compared. The other properties, the metallic compounds and most of the other contacts weren't.", "properties": {"electron barrier": {"bar": "missed, with an error of 0.23 eV in a change of contact in spectra, against 0.20 for predicting no change, though it met the bar in devices and, over all the spectra, for a change of channel", "least_change_taken_as_resolved": "0.45 eV"}, "hole barrier": {"bar": "missed, with an error of 0.23 eV in a change of contact in spectra, against 0.20 for predicting no change, though it met the bar in devices and, over all the spectra, for a change of channel", "least_change_taken_as_resolved": "0.45 eV"}}, "failed": {"a barrier's change between two contacts, against spectra": "an error in a change of 0.23 eV, against a bar of 0.40 and 0.20 for predicting no change, though it beat that against devices"}}, "limits": "This is an ideal, clean and static contact to an undoped sheet, unlike a metal that is evaporated straight onto one. The free sheet's edges are moved rigidly, which leaves out the contact's screening of the gap and the mixing of their states. Barriers read from transistors can be far lower. Only pure Fe, Co and Ni have spin, and no charge density wave is looked for. The sheet can shift one thin slab's work function by up to about 0.3 eV.", "caution": "Some of these results are doubtful; see the notes after them.", "definitions": "The electron barrier is the sheet's conduction edge less the Fermi level, and the hole barrier the Fermi level less its valence edge. The spacing is between the two facing planes of atoms. The work of separation parts the two without letting either relax.", "free_sheet": {"structure": "1T", "lattice_A": [3.633, 3.633], "ionisation_energy_eV": 6.946, "electron_affinity_eV": 4.893}, "values": {"electron_barrier_eV": 0.242, "hole_barrier_eV": 1.811, "work_function_of_slab_underside_eV": 4.473, "vacuum_level_change_on_adding_sheet_eV": 0.554, "rigid_work_of_separation_J_per_m2": 0.74, "spacing_between_outer_planes_A": 2.559}, "cells": [{"contact_thickness": "4 planes", "contact_strains": [0.0017, 0.0017], "area_A2": 137.18, "weight": 0.5, "values": {"electron_barrier_eV": 0.22, "hole_barrier_eV": 1.833, "work_function_of_slab_underside_eV": 4.484, "vacuum_level_change_on_adding_sheet_eV": 0.523, "rigid_work_of_separation_J_per_m2": 0.725, "spacing_between_outer_planes_A": 2.559}, "largest_force_eV_per_A": 0.035, "structure_from_learned_potential": {"cell_A": [[0.0, 12.586, 0.0], [-10.9, -6.293, 0.0], [0.0, 0.0, 26.695]], "symbols": ["Hf", "S", "S", "Hf", "S", "S", "Hf", "S", "S", "Hf", "S", "S", "Hf", "S", "S", "Hf", "S", "S", "Hf", "S", "S", "Hf", "S", "S", "Hf", "S", "S", "Hf", "S", "S", "Hf", "S", "S", "Hf", "S", "S", "Ag", "Ag", "Ag", "Ag", "Ag", "Ag", "Ag", "Ag", "Ag", "Ag", "Ag", "Ag", "Ag", "Ag", "Ag", "Ag", "Ag", "Ag", "Ag", "Ag", "Ag", "Ag", "Ag", "Ag", "Ag", "Ag", "Ag", "Ag", "Ag", "Ag", "Ag", "Ag", "Ag", "Ag", "Ag", "Ag", "Ag", "Ag", "Ag", "Ag", "Ag", "Ag", "Ag", "Ag", "Ag", "Ag", "Ag", "Ag", "Ag", "Ag", "Ag", "Ag", "Ag", "Ag", "Ag", "Ag", "Ag", "Ag", "Ag", "Ag", "Ag", "Ag", "Ag", "Ag", "Ag", "Ag", "Ag", "Ag", "Ag", "Ag", "Ag", "Ag", "Ag", "Ag", "Ag", "Ag"], "positions_A": [[-13.318, 3.067, 18.277], [-13.32, 5.186, 19.664], [-11.518, 4.102, 16.772], [-9.688, 3.076, 18.246], [-9.681, 5.178, 19.656], [-7.877, 4.116, 16.744], [-11.498, 6.218, 18.226], [-11.493, 8.312, 19.653], [-9.685, 7.265, 16.736], [-13.31, 9.365, 18.237], [-13.317, 11.446, 19.688], [-11.502, 10.438, 16.766], [-7.867, 6.219, 18.219], [-7.872, 8.311, 19.65], [-6.027, 7.257, 16.761], [-9.681, 9.364, 18.221], [-9.667, 11.452, 19.664], [-7.864, 10.412, 16.743], [-11.5, 12.514, 18.277], [-11.491, 14.615, 19.695], [-9.709, 13.564, 16.772], [-4.229, 6.217, 18.269], [-4.249, 8.317, 19.688], [-2.412, 7.266, 16.799], [-6.051, 9.359, 18.236], [-6.051, 11.466, 19.647], [-4.221, 10.387, 16.766], [-7.869, 12.512, 18.224], [-7.857, 14.608, 19.65], [-6.051, 13.557, 16.739], [-4.232, 12.507, 18.219], [-4.238, 14.603, 19.644], [-2.413, 13.56, 16.744], [-6.049, 15.66, 18.217], [-6.064, 17.744, 19.658], [-4.217, 16.722, 16.762], [-9.771, -3.655, 14.09], [-6.892, -3.293, 14.096], [-8.611, -1.015, 14.09], [-10.319, 1.3, 14.106], [-5.726, -0.652, 14.08], [-7.455, 1.638, 14.082], [-9.162, 3.965, 14.095], [-2.852, -0.317, 14.091], [-4.605, 1.996, 14.077], [-6.328, 4.316, 14.088], [-8.034, 6.641, 14.089], [0.018, -0.007, 14.093], [-1.739, 2.312, 14.092], [-3.476, 4.644, 14.104], [-5.181, 6.985, 14.102], [-0.596, 4.948, 14.102], [-2.303, 7.291, 14.111], [-4.005, 9.632, 14.104], [-1.123, 9.937, 14.103], [-0.191, 1.656, 11.75], [-8.223, -4.306, 11.75], [-9.944, -1.987, 11.75], [-0.765, 6.624, 11.75], [-7.075, -1.656, 11.75], [-8.796, 0.662, 11.75], [-10.517, 2.981, 11.75], [-4.207, -1.325, 11.75], [-5.928, 0.994, 11.75], [-7.649, 3.312, 11.75], [-9.37, 5.63, 11.75], [-1.339, 11.592, 11.75], [-3.06, 1.325, 11.75], [-4.781, 3.643, 11.75], [-6.502, 5.962, 11.75], [-1.912, 3.974, 11.75], [-3.633, 6.293, 11.75], [-5.354, 8.611, 11.75], [-2.486, 8.943, 11.75], [-1.53, 0.662, 9.381], [-9.561, -5.299, 9.381], [-0.382, 3.312, 9.381], [-2.104, 5.63, 9.381], [-8.414, -2.65, 9.381], [-10.135, -0.331, 9.381], [-0.956, 8.28, 9.381], [-5.546, -2.318, 9.381], [-7.266, 0.0, 9.381], [-8.988, 2.318, 9.381], [-10.708, 4.637, 9.381], [-2.677, 10.599, 9.381], [-4.398, 0.331, 9.381], [-6.119, 2.65, 9.381], [-7.84, 4.968, 9.381], [-3.251, 2.981, 9.381], [-4.972, 5.299, 9.381], [-6.693, 7.618, 9.381], [-3.824, 7.949, 9.381], [-2.868, -0.331, 7.0], [0.0, 0.0, 7.0], [-1.721, 2.318, 7.0], [-3.442, 4.637, 7.0], [-9.752, -3.643, 7.0], [-0.574, 4.968, 7.0], [-2.295, 7.287, 7.0], [-6.884, -3.312, 7.0], [-8.605, -0.994, 7.0], [-10.326, 1.325, 7.0], [-1.147, 9.936, 7.0], [-4.016, 9.605, 7.0], [-5.737, -0.662, 7.0], [-7.458, 1.656, 7.0], [-9.179, 3.974, 7.0], [-4.589, 1.987, 7.0], [-6.31, 4.306, 7.0], [-8.031, 6.624, 7.0], [-5.163, 6.955, 7.0]]}, "structure_after_dft": {"cell_A": [[0.0, 12.586, 0.0], [-10.9, -6.293, 0.0], [0.0, 0.0, 26.695]], "symbols": ["Hf", "S", "S", "Hf", "S", "S", "Hf", "S", "S", "Hf", "S", "S", "Hf", "S", "S", "Hf", "S", "S", "Hf", "S", "S", "Hf", "S", "S", "Hf", "S", "S", "Hf", "S", "S", "Hf", "S", "S", "Hf", "S", "S", "Ag", "Ag", "Ag", "Ag", "Ag", "Ag", "Ag", "Ag", "Ag", "Ag", "Ag", "Ag", "Ag", "Ag", "Ag", "Ag", "Ag", "Ag", "Ag", "Ag", "Ag", "Ag", "Ag", "Ag", "Ag", "Ag", "Ag", "Ag", "Ag", "Ag", "Ag", "Ag", "Ag", "Ag", "Ag", "Ag", "Ag", "Ag", "Ag", "Ag", "Ag", "Ag", "Ag", "Ag", "Ag", "Ag", "Ag", "Ag", "Ag", "Ag", "Ag", "Ag", "Ag", "Ag", "Ag", "Ag", "Ag", "Ag", "Ag", "Ag", "Ag", "Ag", "Ag", "Ag", "Ag", "Ag", "Ag", "Ag", "Ag", "Ag", "Ag", "Ag", "Ag", "Ag", "Ag", "Ag"], "positions_A": [[-13.314, 3.068, 18.204], [-13.323, 5.2, 19.564], [-11.518, 4.098, 16.678], [-9.688, 3.074, 18.161], [-9.679, 5.182, 19.555], [-7.884, 4.126, 16.627], [-11.494, 6.218, 18.13], [-11.495, 8.315, 19.548], [-9.685, 7.267, 16.617], [-13.308, 9.369, 18.141], [-13.32, 11.441, 19.599], [-11.499, 10.445, 16.665], [-7.869, 6.221, 18.12], [-7.871, 8.312, 19.546], [-6.023, 7.261, 16.656], [-9.682, 9.363, 18.125], [-9.655, 11.45, 19.567], [-7.868, 10.407, 16.626], [-11.501, 12.512, 18.203], [-11.484, 14.617, 19.614], [-9.719, 13.568, 16.675], [-4.23, 6.222, 18.187], [-4.252, 8.321, 19.601], [-2.408, 7.27, 16.717], [-6.049, 9.358, 18.143], [-6.046, 11.473, 19.535], [-4.216, 10.377, 16.665], [-7.871, 12.507, 18.122], [-7.848, 14.604, 19.539], [-6.056, 13.557, 16.61], [-4.228, 12.507, 18.113], [-4.243, 14.604, 19.526], [-2.402, 13.558, 16.625], [-6.051, 15.663, 18.108], [-6.069, 17.737, 19.552], [-4.208, 16.736, 16.654], [-9.76, -3.655, 14.09], [-6.886, -3.294, 14.096], [-8.601, -1.015, 14.092], [-10.31, 1.299, 14.102], [-5.725, -0.651, 14.07], [-7.45, 1.636, 14.073], [-9.158, 3.963, 14.099], [-2.853, -0.312, 14.089], [-4.602, 1.991, 14.062], [-6.326, 4.306, 14.083], [-8.033, 6.633, 14.089], [0.016, 0.001, 14.094], [-1.737, 2.312, 14.092], [-3.475, 4.636, 14.099], [-5.184, 6.977, 14.106], [-0.589, 4.943, 14.106], [-2.301, 7.289, 14.103], [-4.006, 9.635, 14.101], [-1.119, 9.944, 14.105], [-0.191, 1.656, 11.773], [-8.223, -4.306, 11.773], [-9.944, -1.987, 11.773], [-0.765, 6.624, 11.773], [-7.075, -1.656, 11.773], [-8.796, 0.662, 11.773], [-10.517, 2.981, 11.773], [-4.207, -1.325, 11.773], [-5.928, 0.994, 11.773], [-7.649, 3.312, 11.773], [-9.37, 5.63, 11.773], [-1.339, 11.592, 11.773], [-3.06, 1.325, 11.773], [-4.781, 3.643, 11.773], [-6.502, 5.962, 11.773], [-1.912, 3.974, 11.773], [-3.633, 6.293, 11.773], [-5.354, 8.611, 11.773], [-2.486, 8.943, 11.773], [-1.53, 0.662, 9.44], [-9.561, -5.299, 9.44], [-0.382, 3.312, 9.44], [-2.104, 5.63, 9.44], [-8.414, -2.65, 9.44], [-10.135, -0.331, 9.44], [-0.956, 8.28, 9.44], [-5.546, -2.318, 9.44], [-7.266, 0.0, 9.44], [-8.988, 2.318, 9.44], [-10.708, 4.637, 9.44], [-2.677, 10.599, 9.44], [-4.398, 0.331, 9.44], [-6.119, 2.65, 9.44], [-7.84, 4.968, 9.44], [-3.251, 2.981, 9.44], [-4.972, 5.299, 9.44], [-6.693, 7.618, 9.44], [-3.824, 7.949, 9.44], [-2.868, -0.331, 7.101], [0.0, 0.0, 7.101], [-1.721, 2.318, 7.101], [-3.442, 4.637, 7.101], [-9.752, -3.643, 7.101], [-0.574, 4.968, 7.101], [-2.295, 7.287, 7.101], [-6.884, -3.312, 7.101], [-8.605, -0.994, 7.101], [-10.326, 1.325, 7.101], [-1.147, 9.936, 7.101], [-4.016, 9.605, 7.101], [-5.737, -0.662, 7.101], [-7.458, 1.656, 7.101], [-9.179, 3.974, 7.101], [-4.589, 1.987, 7.101], [-6.31, 4.306, 7.101], [-8.031, 6.624, 7.101], [-5.163, 6.955, 7.101]]}}, {"contact_thickness": "5 planes", "contact_strains": [0.0017, 0.0017], "area_A2": 137.18, "weight": 0.5, "values": {"electron_barrier_eV": 0.264, "hole_barrier_eV": 1.79, "work_function_of_slab_underside_eV": 4.463, "vacuum_level_change_on_adding_sheet_eV": 0.585, "rigid_work_of_separation_J_per_m2": 0.755, "spacing_between_outer_planes_A": 2.56}, "largest_force_eV_per_A": 0.005, "structure_from_learned_potential": {"cell_A": [[0.0, 12.586, 0.0], [-10.9, -6.293, 0.0], [0.0, 0.0, 29.087]], "symbols": ["Hf", "S", "S", "Hf", "S", "S", "Hf", "S", "S", "Hf", "S", "S", "Hf", "S", "S", "Hf", "S", "S", "Hf", "S", "S", "Hf", "S", "S", "Hf", "S", "S", "Hf", "S", "S", "Hf", "S", "S", "Hf", "S", "S", "Ag", "Ag", "Ag", "Ag", "Ag", "Ag", "Ag", "Ag", "Ag", "Ag", "Ag", "Ag", "Ag", "Ag", "Ag", "Ag", "Ag", "Ag", "Ag", "Ag", "Ag", "Ag", "Ag", "Ag", "Ag", "Ag", "Ag", "Ag", "Ag", "Ag", "Ag", "Ag", "Ag", "Ag", "Ag", "Ag", "Ag", "Ag", "Ag", "Ag", "Ag", "Ag", "Ag", "Ag", "Ag", "Ag", "Ag", "Ag", "Ag", "Ag", "Ag", "Ag", "Ag", "Ag", "Ag", "Ag", "Ag", "Ag", "Ag", "Ag", "Ag", "Ag", "Ag", "Ag", "Ag", "Ag", "Ag", "Ag", "Ag", "Ag", "Ag", "Ag", "Ag", "Ag", "Ag", "Ag", "Ag", "Ag", "Ag", "Ag", "Ag", "Ag", "Ag", "Ag", "Ag", "Ag", "Ag", "Ag", "Ag", "Ag", "Ag", "Ag", "Ag", "Ag", "Ag"], "positions_A": [[-13.317, 3.067, 20.669], [-13.319, 5.187, 22.054], [-11.518, 4.101, 19.162], [-9.687, 3.076, 20.636], [-9.68, 5.179, 22.045], [-7.877, 4.115, 19.133], [-11.497, 6.218, 20.615], [-11.492, 8.312, 22.042], [-9.684, 7.265, 19.124], [-13.31, 9.365, 20.626], [-13.316, 11.445, 22.079], [-11.502, 10.439, 19.156], [-7.866, 6.219, 20.607], [-7.872, 8.31, 22.039], [-6.025, 7.257, 19.151], [-9.68, 9.364, 20.609], [-9.665, 11.452, 22.054], [-7.863, 10.411, 19.132], [-11.499, 12.514, 20.669], [-11.489, 14.616, 22.086], [-9.709, 13.564, 19.162], [-4.228, 6.217, 20.66], [-4.249, 8.317, 22.079], [-2.411, 7.266, 19.19], [-6.05, 9.359, 20.625], [-6.05, 11.466, 22.035], [-4.219, 10.386, 19.156], [-7.868, 12.512, 20.612], [-7.856, 14.607, 22.038], [-6.05, 13.556, 19.127], [-4.231, 12.507, 20.607], [-4.237, 14.603, 22.032], [-2.412, 13.56, 19.133], [-6.048, 15.66, 20.605], [-6.064, 17.743, 22.047], [-4.216, 16.724, 19.152], [-9.771, -3.655, 16.479], [-6.892, -3.293, 16.485], [-8.612, -1.014, 16.479], [-10.32, 1.3, 16.495], [-5.726, -0.652, 16.47], [-7.456, 1.638, 16.471], [-9.162, 3.964, 16.484], [-2.852, -0.318, 16.48], [-4.605, 1.997, 16.467], [-6.327, 4.317, 16.478], [-8.034, 6.642, 16.478], [0.018, -0.007, 16.482], [-1.74, 2.313, 16.481], [-3.476, 4.645, 16.493], [-5.18, 6.985, 16.491], [-0.597, 4.948, 16.491], [-2.302, 7.291, 16.501], [-4.005, 9.632, 16.493], [-1.123, 9.936, 16.493], [-0.191, 1.656, 14.136], [-8.223, -4.306, 14.136], [-9.944, -1.987, 14.136], [-0.765, 6.624, 14.136], [-7.075, -1.656, 14.136], [-8.796, 0.662, 14.136], [-10.517, 2.981, 14.136], [-4.207, -1.325, 14.136], [-5.928, 0.994, 14.136], [-7.649, 3.312, 14.136], [-9.37, 5.63, 14.136], [-1.339, 11.592, 14.136], [-3.06, 1.325, 14.136], [-4.781, 3.643, 14.136], [-6.502, 5.962, 14.136], [-1.912, 3.974, 14.136], [-3.633, 6.293, 14.136], [-5.354, 8.611, 14.136], [-2.486, 8.943, 14.136], [-1.53, 0.662, 11.763], [-9.561, -5.299, 11.763], [-0.382, 3.312, 11.763], [-2.104, 5.63, 11.763], [-8.414, -2.65, 11.763], [-10.135, -0.331, 11.763], [-0.956, 8.28, 11.763], [-5.546, -2.318, 11.763], [-7.266, 0.0, 11.763], [-8.988, 2.318, 11.763], [-10.708, 4.637, 11.763], [-2.677, 10.599, 11.763], [-4.398, 0.331, 11.763], [-6.119, 2.65, 11.763], [-7.84, 4.968, 11.763], [-3.251, 2.981, 11.763], [-4.972, 5.299, 11.763], [-6.693, 7.618, 11.763], [-3.824, 7.949, 11.763], [-2.868, -0.331, 9.383], [0.0, 0.0, 9.383], [-1.721, 2.318, 9.383], [-3.442, 4.637, 9.383], [-9.752, -3.643, 9.383], [-0.574, 4.968, 9.383], [-2.295, 7.287, 9.383], [-6.884, -3.312, 9.383], [-8.605, -0.994, 9.383], [-10.326, 1.325, 9.383], [-1.147, 9.936, 9.383], [-4.016, 9.605, 9.383], [-5.737, -0.662, 9.383], [-7.458, 1.656, 9.383], [-9.179, 3.974, 9.383], [-4.589, 1.987, 9.383], [-6.31, 4.306, 9.383], [-8.031, 6.624, 9.383], [-5.163, 6.955, 9.383], [-4.207, -1.325, 7.0], [-1.339, 11.592, 7.0], [-3.06, 1.325, 7.0], [-4.781, 3.643, 7.0], [-0.191, 1.656, 7.0], [-1.912, 3.974, 7.0], [-3.633, 6.293, 7.0], [-8.223, -4.306, 7.0], [-9.944, -1.987, 7.0], [-0.765, 6.624, 7.0], [-2.486, 8.943, 7.0], [-5.354, 8.611, 7.0], [-7.075, -1.656, 7.0], [-8.796, 0.662, 7.0], [-10.517, 2.981, 7.0], [-5.928, 0.994, 7.0], [-7.649, 3.312, 7.0], [-9.37, 5.63, 7.0], [-6.502, 5.962, 7.0]]}, "structure_after_dft": {"cell_A": [[0.0, 12.586, 0.0], [-10.9, -6.293, 0.0], [0.0, 0.0, 29.087]], "symbols": ["Hf", "S", "S", "Hf", "S", "S", "Hf", "S", "S", "Hf", "S", "S", "Hf", "S", "S", "Hf", "S", "S", "Hf", "S", "S", "Hf", "S", "S", "Hf", "S", "S", "Hf", "S", "S", "Hf", "S", "S", "Hf", "S", "S", "Ag", "Ag", "Ag", "Ag", "Ag", "Ag", "Ag", "Ag", "Ag", "Ag", "Ag", "Ag", "Ag", "Ag", "Ag", "Ag", "Ag", "Ag", "Ag", "Ag", "Ag", "Ag", "Ag", "Ag", "Ag", "Ag", "Ag", "Ag", "Ag", "Ag", "Ag", "Ag", "Ag", "Ag", "Ag", "Ag", "Ag", "Ag", "Ag", "Ag", "Ag", "Ag", "Ag", "Ag", "Ag", "Ag", "Ag", "Ag", "Ag", "Ag", "Ag", "Ag", "Ag", "Ag", "Ag", "Ag", "Ag", "Ag", "Ag", "Ag", "Ag", "Ag", "Ag", "Ag", "Ag", "Ag", "Ag", "Ag", "Ag", "Ag", "Ag", "Ag", "Ag", "Ag", "Ag", "Ag", "Ag", "Ag", "Ag", "Ag", "Ag", "Ag", "Ag", "Ag", "Ag", "Ag", "Ag", "Ag", "Ag", "Ag", "Ag", "Ag", "Ag", "Ag", "Ag"], "positions_A": [[-13.313, 3.068, 20.573], [-13.322, 5.196, 21.94], [-11.516, 4.1, 19.052], [-9.688, 3.073, 20.536], [-9.679, 5.18, 21.932], [-7.881, 4.126, 19.007], [-11.494, 6.218, 20.509], [-11.495, 8.315, 21.925], [-9.684, 7.266, 18.998], [-13.308, 9.37, 20.518], [-13.319, 11.444, 21.972], [-11.498, 10.441, 19.041], [-7.868, 6.22, 20.5], [-7.869, 8.312, 21.924], [-6.025, 7.261, 19.033], [-9.681, 9.363, 20.504], [-9.658, 11.452, 21.943], [-7.868, 10.407, 19.006], [-11.5, 12.512, 20.573], [-11.486, 14.616, 21.986], [-9.714, 13.568, 19.05], [-4.229, 6.222, 20.558], [-4.249, 8.32, 21.974], [-2.408, 7.27, 19.087], [-6.047, 9.358, 20.52], [-6.045, 11.472, 21.914], [-4.217, 10.38, 19.04], [-7.87, 12.507, 20.501], [-7.849, 14.604, 21.918], [-6.054, 13.557, 18.991], [-4.227, 12.507, 20.493], [-4.241, 14.605, 21.906], [-2.403, 13.558, 19.004], [-6.05, 15.662, 20.489], [-6.065, 17.738, 21.929], [-4.209, 16.732, 19.03], [-9.76, -3.654, 16.467], [-6.886, -3.295, 16.471], [-8.6, -1.016, 16.468], [-10.31, 1.298, 16.479], [-5.724, -0.651, 16.447], [-7.449, 1.636, 16.449], [-9.158, 3.962, 16.475], [-2.852, -0.312, 16.464], [-4.602, 1.992, 16.439], [-6.326, 4.307, 16.459], [-8.034, 6.633, 16.464], [0.017, 0.001, 16.47], [-1.736, 2.313, 16.467], [-3.475, 4.637, 16.477], [-5.183, 6.978, 16.482], [-0.589, 4.943, 16.482], [-2.301, 7.289, 16.481], [-4.005, 9.635, 16.479], [-1.118, 9.943, 16.482], [-0.191, 1.656, 14.142], [-8.223, -4.306, 14.142], [-9.944, -1.987, 14.142], [-0.765, 6.624, 14.142], [-7.075, -1.656, 14.142], [-8.796, 0.662, 14.142], [-10.517, 2.981, 14.142], [-4.207, -1.325, 14.142], [-5.928, 0.994, 14.142], [-7.649, 3.312, 14.142], [-9.37, 5.63, 14.142], [-1.339, 11.592, 14.142], [-3.06, 1.325, 14.142], [-4.781, 3.643, 14.142], [-6.502, 5.962, 14.142], [-1.912, 3.974, 14.142], [-3.633, 6.293, 14.142], [-5.354, 8.611, 14.142], [-2.486, 8.943, 14.142], [-1.53, 0.662, 11.799], [-9.561, -5.299, 11.799], [-0.382, 3.312, 11.799], [-2.104, 5.63, 11.799], [-8.414, -2.65, 11.799], [-10.135, -0.331, 11.799], [-0.956, 8.28, 11.799], [-5.546, -2.318, 11.799], [-7.266, 0.0, 11.799], [-8.988, 2.318, 11.799], [-10.708, 4.637, 11.799], [-2.677, 10.599, 11.799], [-4.398, 0.331, 11.799], [-6.119, 2.65, 11.799], [-7.84, 4.968, 11.799], [-3.251, 2.981, 11.799], [-4.972, 5.299, 11.799], [-6.693, 7.618, 11.799], [-3.824, 7.949, 11.799], [-2.868, -0.331, 9.456], [0.0, 0.0, 9.456], [-1.721, 2.318, 9.456], [-3.442, 4.637, 9.456], [-9.752, -3.643, 9.456], [-0.574, 4.968, 9.456], [-2.295, 7.287, 9.456], [-6.884, -3.312, 9.456], [-8.605, -0.994, 9.456], [-10.326, 1.325, 9.456], [-1.147, 9.936, 9.456], [-4.016, 9.605, 9.456], [-5.737, -0.662, 9.456], [-7.458, 1.656, 9.456], [-9.179, 3.974, 9.456], [-4.589, 1.987, 9.456], [-6.31, 4.306, 9.456], [-8.031, 6.624, 9.456], [-5.163, 6.955, 9.456], [-4.207, -1.325, 7.112], [-1.339, 11.592, 7.112], [-3.06, 1.325, 7.112], [-4.781, 3.643, 7.112], [-0.191, 1.656, 7.112], [-1.912, 3.974, 7.112], [-3.633, 6.293, 7.112], [-8.223, -4.306, 7.112], [-9.944, -1.987, 7.112], [-0.765, 6.624, 7.112], [-2.486, 8.943, 7.112], [-5.354, 8.611, 7.112], [-7.075, -1.656, 7.112], [-8.796, 0.662, 7.112], [-10.517, 2.981, 7.112], [-5.928, 0.994, 7.112], [-7.649, 3.312, 7.112], [-9.37, 5.63, 7.112], [-6.502, 5.962, 7.112]]}}], "notes_on_the_results": {"known_limit": "For monolayer HfS₂ on Ag(111), the barriers depend on where in the sheet its HSE06 edges are lined up. If r²SCAN+rVV10's potential is read at the face that is away from the contact, in place of the innermost atoms, the electron barrier is about 0.14 eV lower, and the hole barrier as much higher, which is 7% of the sheet's gap. Which reading is the better is untested here, so that is an uncertainty, and not a correction. Both come from the same runs of our DFT code, and differ because the contact doesn't shift the potential evenly through the sheet.", "notes": ["in the slab's own method the sheet's conduction edge lies at +0.05 eV from the Fermi level, so with 0.1 eV of smearing electrons enter that band and hold the Fermi level there; the electron barrier uses HSE06's edge with its spin–orbit shift, which lies at +0.19 eV from that one", "some of the sheet's atoms lie about a bond's length from the contact's, so mixed states may lie in its gap"]}, "run_times": ["starting structure from the learned potential PET-MAD, 2 runs (112 to 131 atoms): 47 to 54 s each on 16 vCPUs (AMD EPYC).", "r²SCAN+rVV10 relaxation in our DFT code, 2 runs (112 to 131 atoms): 532 to 1,090 s each on 60 vCPUs (AMD EPYC).", "r²SCAN+rVV10 single point in our DFT code, 2 runs (112 to 131 atoms): 205 to 522 s each on 60 vCPUs (AMD EPYC).", "r²SCAN+rVV10 single points on the whole and its two parts in our DFT code, 2 runs (112 to 131 atoms): 184 to 220 s each on 60 vCPUs (AMD EPYC)."]}